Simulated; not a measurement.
{"formula": "CaCeY2N4", "space_group": "P2/m", "property": "relaxed structure and formation energy", "method": {"name": "r²SCAN", "program": "dft", "known_error": "On compounds other than oxides and halides in our tests, it missed measured formation enthalpies by 0.06 eV per atom and volumes by 1.6% on average. Its competing phases and elements may have used any of our builds. Put on one zero, their energies agreed within 0.13 meV per atom in nine of ten, but about one magnetic run in fifty ended in another state."}, "notes": ["A learned potential took the relaxation's first steps, and DFT finished it. No distortion of lower symmetry was looked for, except any that an order of spins or orbitals brings, so the crystal may be unstable against one.", "The hull is built from a list of measured and predicted phases of these elements, in the same method. Most of those were relaxed by a learned potential and then loosely by DFT, which in a few left the potential's cell as it was.", "In our tests the cohesive energies of 22 transition metals missed by 0.4 eV per atom on average, and a compound carries its elements' errors in proportion.", "A label such as Y1 counts that element's sites, in the structure's order.", "Our list of phases has no other structure of this formula, so none was compared."], "structure": {"cell": {"a": 5.998, "b": 3.515, "c": 6.031, "beta": 108.41}, "sites": [["Ca", "1a", 0, 0, 0], ["Ce", "1e", 0.5, 0.5, 0], ["Y", "1f", 0, 0.5, 0.5], ["Y", "1g", 0.5, 0, 0.5], ["N", "2m", 0.2533, 0, 0.7438], ["N", "2n", 0.2696, 0.5, 0.254]], "relaxed_in": "r²SCAN", "before_relaxation": {"source": "a calculated one from the Alexandria database", "space_group": "P2/m", "cell": {"a": 6.029, "b": 3.529, "c": 6.064, "beta": 108.52}, "sites": [["Ca", "1a", 0, 0, 0], ["Ce", "1e", 0.5, 0.5, 0], ["Y", "1f", 0, 0.5, 0.5], ["Y", "1g", 0.5, 0, 0.5], ["N", "2m", 0.2544, 0, 0.745], ["N", "2n", 0.2692, 0.5, 0.2539]]}}, "values": {"formation_energy_eV_per_atom": -1.708, "energy_above_hull_meV_per_atom": 32, "cohesive_energy_eV_per_atom": 5.89, "band_gap_eV": 0.84, "gap_is_direct": true, "least_direct_gap_eV": 0.84, "density_g_per_cm3": 5.7, "volume_Å3_per_atom": 15.08, "magnetic_order": "none", "dimensions_of_bonding": 3, "is_polar": false, "nearest_neighbours_Å": {"Ce–N": 2.37, "Y–N": 2.39, "Ca–N": 2.49}, "neighbours": {"Ca": "6 N (2 at 2.49 and 4 at 2.55 Å) [CaN₆ octahedron]", "Ce": "6 N (2 at 2.37 and 4 at 2.49 Å), 4 Ca at 3.48 Å, 6 Y (4 at 3.49 and 2 at 3.52 Å) and 2 Ce at 3.51 Å [CeN₆ octahedron]", "Y1": "6 N (4 at 2.48 and 2 at 2.52 Å), 6 Y (4 at 3.48 and 2 at 3.51 Å), 4 Ca at 3.49 Å and 2 Ce at 3.52 Å [YN₆ octahedron]", "Y2": "6 N (2 at 2.39 and 4 at 2.43 Å), 6 Y (4 at 3.48 and 2 at 3.51 Å), 4 Ce at 3.49 Å and 2 Ca at 3.52 Å [YN₆ octahedron]", "N1": "3 Y (1 at 2.39 and 2 at 2.48 Å), 1 Ca at 2.49 Å and 2 Ce at 2.49 Å", "N2": "1 Ce at 2.37 Å, 3 Y (2 at 2.43 and 1 at 2.52 Å) and 2 Ca at 2.55 Å"}, "shortest_distances_of_other_pairs_Å": {"Ca–Ca": 3.51}, "lowest_mixture_of_other_formulas": [{"formula": "YN", "space_group": "Fm-3m", "share_of_atoms": 0.5, "formation_energy_eV_per_atom": -1.959, "structure_is_from": "the Materials Project"}, {"formula": "CaCeN2", "space_group": "R-3m", "share_of_atoms": 0.5, "formation_energy_eV_per_atom": -1.522, "structure_is_by_analogy": true}], "energy_above_that_mixture_meV_per_atom": 32}, "notes_on_the_results": {"notes": ["Through its 6 N, Ca shares edges with 2 Ca, 4 Ce and 6 Y, and corners with 6 Y. Through its 6 N, Ce shares edges with 4 Ca, 2 Ce and 6 Y, and corners with 6 Y. Through its 6 N, Y1 shares edges with 4 Ca, 2 Ce and 6 Y, and corners with 6 Ce. Through its 6 N, Y2 shares edges with 2 Ca, 4 Ce and 6 Y, and corners with 6 Ca.", "The formation energy is relative to fcc Ca, fcc Ce, hcp Y (ferromagnetic in r²SCAN, unlike the real metal; the moments lower that metal by about 40 meV per Y atom) and N₂ molecules.", "No moments survive from a start with parallel spins.", "The band gap is direct, at Γ.", "At its size, the gap in r²SCAN is typically 20 to 40% too narrow, by our tests, and can be under half the real one."]}, "run_times": {"relaxation_and_ground_state": ["The learned potential PET-MAD, first guess at the structure, which DFT may not use (8 atoms): 10 s on 4 vCPUs (Intel Xeon).", "r²SCAN single point, 3 runs (8 atoms): from 15 s (80 k-points, spin-polarised) to 26 s (384 k-points) on 4 vCPUs (Intel Xeon), summing to 59 s.", "r²SCAN relaxation (8 atoms, 144 k-points, 5 steps): 23 s on 4 vCPUs (Intel Xeon).", "r²SCAN single point with band energies (8 atoms, 200 k-points, bands at 311 k-points): 8 s on 16 vCPUs (Intel Xeon).", "r²SCAN single point with band energies (8 atoms, 200 k-points, bands at 5 k-points): 19 s on 4 vCPUs (Intel Xeon).", "Together these used 9.5 vCPU-minutes."]}}